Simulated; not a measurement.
{"material": "amorphous Sc₀.₇Nb₀.₃O₁.₈ on GaN", "family": "amorphous insulators on GaN and silicon carbide", "design": {"channel": "GaN", "host": "Sc", "guest": "Nb", "share": 0.3, "nitrogen": 0}, "what": "one periodic stack of amorphous Sc₀.₇Nb₀.₃O₁.₈ and GaN(0001), with two interfaces", "formula": "Ga120Nb12Sc28H18N120O81", "method": "Quenched from the melt with the learned potential PET-MAD, and partly relaxed in r²SCAN with the channel's inner planes held. The barriers use this stack's line-up, HSE06 edges for the channel, and dielectric-dependent PBE0 edges for the vibrating glass. The channel is two mirrored halves, whose backs are capped with hydrogen and face each other across a gap.", "check_against_measurements": {"summary": "Barriers for holes were compared with 18 photoemission values from three groups, mostly of simple oxides on GaN. A change of insulator within one group's values was 0.63 eV off, against 1.03 eV for predicting no change, but among the metal oxides alone it was hardly better than predicting no change. Barriers for electrons failed the same check (1.6 eV off, no better than no change), and oxynitrides, the interface's own dipole and the other properties are unchecked.", "properties": {"barrier for holes": {"bar": "missed, with an error in a change of 0.63 eV, where 0.5 was allowed and predicting no change gives 1.03", "least_change_taken_as_resolved": "0.65 eV"}}, "failed": {"barrier for electrons": "an error in a change of 1.63 eV, against a bar of 0.50 and 1.60 for predicting no change"}}, "known_limit": "Against 12 measured cases on GaN and SiC, ten of this method's conduction edges were within about 0.8 eV, as often high as low. MgO's was about 3 eV too low, and that of an oxide of Al and Ti 1.5 eV too high. So a change in the barrier for electrons between insulators was no better than predicting none.", "caveats": ["By our own rule, a cell is partly crystallised if its cations' strongest Bragg peak is over half a perfect crystal's. Glassy ones have 0.15 to 0.4 of it, and some lie between.", "The hybrid's gaps of these glasses can miss those of real films by about 2 eV either way. Silica's is 9.9 eV against a measured 8.9 (Afanas'ev and Stesmans, 2000), and MgO's barriers on GaN are 2.3 eV for holes and 0.1 for electrons, against a measured 1.2 and 2.8 (Supardan and colleagues, 2019)."], "quench_ps": 13.8, "partly_crystallised": false, "strongest_bragg_peak_of_the_cations": 0.261, "barriers_ev": {"electrons": 1.292, "holes": 1.002}, "r2scan_gap_at_one_k_point_ev": 2.419, "largest_force_left_ev_angstrom": 0.059, "structure_from_learned_potential": {"lattice_angstrom": [[9.567, 5.524, 0.0], [-9.567, 5.524, 0.0], [0.0, 0.0, 46.857]], "sites_fractional": [["Ga", 0.9968, 0.4989, 0.5989], ["Ga", 0.1645, 0.8295, 0.5985], ["Ga", 0.0001, 0.0006, 0.5986], ["Ga", 0.165, 0.3304, 0.6007], ["Ga", 0.3276, 0.6636, 0.5978], ["Ga", 0.331, 0.1671, 0.5998], ["Ga", 0.4966, 0.4987, 0.5994], ["Ga", 0.6664, 0.8324, 0.598], ["Ga", 0.5012, 0.9992, 0.5989], ["Ga", 0.6619, 0.3312, 0.5987], ["Ga", 0.829, 0.6627, 0.5991], ["Ga", 0.8333, 0.1685, 0.5975], ["N", 0.1627, 0.6639, 0.5841], ["N", 0.3332, 0.9999, 0.5866], ["N", 0.1661, 0.1664, 0.5851], ["N", 0.3303, 0.4973, 0.5855], ["N", 0.4975, 0.8299, 0.5853], ["N", 0.4966, 0.3326, 0.5853], ["N", 0.6638, 0.6649, 0.5854], ["N", 0.8328, 0.9996, 0.5849], ["N", 0.6651, 0.1675, 0.5848], ["N", 0.8292, 0.4971, 0.5853], ["N", 0.9964, 0.8307, 0.5854], ["N", 0.0014, 0.3343, 0.5857], ["Ga", 0.166, 0.6662, 0.543], ["Ga", 0.3333, 0.0003, 0.544], ["Ga", 0.1669, 0.1671, 0.5436], ["Ga", 0.3328, 0.4991, 0.5437], ["Ga", 0.4995, 0.8327, 0.5434], ["Ga", 0.4994, 0.3333, 0.5436], ["Ga", 0.6663, 0.6661, 0.5435], ["Ga", 0.8337, 0.9999, 0.5432], ["Ga", 0.6664, 0.1671, 0.5433], ["Ga", 0.8329, 0.4997, 0.5435], ["Ga", 0.9994, 0.8329, 0.5436], ["Ga", 0.0011, 0.334, 0.5437], ["N", 0.0, 0.5, 0.5297], ["N", 0.1667, 0.8333, 0.5297], ["N", 0.0, 0.0, 0.5297], ["N", 0.1667, 0.3333, 0.5297], ["N", 0.3333, 0.6667, 0.5297], ["N", 0.3333, 0.1667, 0.5297], ["N", 0.5, 0.5, 0.5297], ["N", 0.6667, 0.8333, 0.5297], ["N", 0.5, 0.0, 0.5297], ["N", 0.6667, 0.3333, 0.5297], ["N", 0.8333, 0.6667, 0.5297], ["N", 0.8333, 0.1667, 0.5297], ["Ga", 0.0, 0.5, 0.4879], ["Ga", 0.1667, 0.8333, 0.4879], ["Ga", 0.0, 0.0, 0.4879], ["Ga", 0.1667, 0.3333, 0.4879], ["Ga", 0.3333, 0.6667, 0.4879], ["Ga", 0.3333, 0.1667, 0.4879], ["Ga", 0.5, 0.5, 0.4879], ["Ga", 0.6667, 0.8333, 0.4879], ["Ga", 0.5, 0.0, 0.4879], ["Ga", 0.6667, 0.3333, 0.4879], ["Ga", 0.8333, 0.6667, 0.4879], ["Ga", 0.8333, 0.1667, 0.4879], ["N", 0.1667, 0.6667, 0.4743], ["N", 0.3333, 1.0, 0.4743], ["N", 0.1667, 0.1667, 0.4743], ["N", 0.3333, 0.5, 0.4743], ["N", 0.5, 0.8333, 0.4743], ["N", 0.5, 0.3333, 0.4743], ["N", 0.6667, 0.6667, 0.4743], ["N", 0.8333, 1.0, 0.4743], ["N", 0.6667, 0.1667, 0.4743], ["N", 0.8333, 0.5, 0.4743], ["N", 0.0, 0.8333, 0.4743], ["N", 1.0, 0.3333, 0.4743], ["Ga", 0.1667, 0.6667, 0.4325], ["Ga", 0.3333, 1.0, 0.4325], ["Ga", 0.1667, 0.1667, 0.4325], ["Ga", 0.3333, 0.5, 0.4325], ["Ga", 0.5, 0.8333, 0.4325], ["Ga", 0.5, 0.3333, 0.4325], ["Ga", 0.6667, 0.6667, 0.4325], ["Ga", 0.8333, 1.0, 0.4325], ["Ga", 0.6667, 0.1667, 0.4325], ["Ga", 0.8333, 0.5, 0.4325], ["Ga", 0.0, 0.8333, 0.4325], ["Ga", 1.0, 0.3333, 0.4325], ["N", 0.0, 0.5, 0.4188], ["N", 0.1667, 0.8333, 0.4188], ["N", 0.0, 0.0, 0.4188], ["N", 0.1667, 0.3333, 0.4188], ["N", 0.3333, 0.6667, 0.4188], ["N", 0.3333, 0.1667, 0.4188], ["N", 0.5, 0.5, 0.4188], ["N", 0.6667, 0.8333, 0.4188], ["N", 0.5, 0.0, 0.4188], ["N", 0.6667, 0.3333, 0.4188], ["N", 0.8333, 0.6667, 0.4188], ["N", 0.8333, 0.1667, 0.4188], ["Ga", 0.0, 0.5, 0.3771], ["Ga", 0.1667, 0.8333, 0.3771], ["Ga", 0.0, 0.0, 0.3771], ["Ga", 0.1667, 0.3333, 0.3771], ["Ga", 0.3333, 0.6667, 0.3771], ["Ga", 0.3333, 0.1667, 0.3771], ["Ga", 0.5, 0.5, 0.3771], ["Ga", 0.6667, 0.8333, 0.3771], ["Ga", 0.5, 0.0, 0.3771], ["Ga", 0.6667, 0.3333, 0.3771], ["Ga", 0.8333, 0.6667, 0.3771], ["Ga", 0.8333, 0.1667, 0.3771], ["N", 0.1667, 0.6667, 0.3634], ["N", 0.3333, 1.0, 0.3634], ["N", 0.1667, 0.1667, 0.3634], ["N", 0.3333, 0.5, 0.3634], ["N", 0.5, 0.8333, 0.3634], ["N", 0.5, 0.3333, 0.3634], ["N", 0.6667, 0.6667, 0.3634], ["N", 0.8333, 1.0, 0.3634], ["N", 0.6667, 0.1667, 0.3634], ["N", 0.8333, 0.5, 0.3634], ["N", 0.0, 0.8333, 0.3634], ["N", 1.0, 0.3333, 0.3634], ["H", 0.3333, 1.0, 0.3417], ["H", 0.1667, 0.1667, 0.3417], ["H", 0.3333, 0.5, 0.3417], ["H", 0.5, 0.8333, 0.3417], ["H", 0.6667, 0.6667, 0.3417], ["H", 0.6667, 0.1667, 0.3417], ["H", 0.8333, 0.5, 0.3417], ["H", 0.0, 0.8333, 0.3417], ["H", 1.0, 0.3333, 0.3417], ["Ga", 0.0017, 0.5019, 0.0013], ["Ga", 0.1694, 0.8393, 0.0001], ["Ga", 0.0026, 0.0049, 0.998], ["Ga", 0.1668, 0.3368, 0.9984], ["Ga", 0.339, 0.6724, 0.0003], ["Ga", 0.3358, 0.1693, 0.9993], ["Ga", 0.501, 0.5026, 0.0003], ["Ga", 0.6685, 0.8382, 0.9992], ["Ga", 0.5013, 0.0027, 0.0002], ["Ga", 0.6694, 0.3346, 0.0013], ["Ga", 0.8388, 0.6731, 0.0022], ["Ga", 0.8369, 0.1695, 0.9989], ["N", 0.1696, 0.6714, 0.0136], ["N", 0.3354, 0.004, 0.0138], ["N", 0.1689, 0.17, 0.0125], ["N", 0.3346, 0.5022, 0.0129], ["N", 0.5039, 0.8385, 0.0141], ["N", 0.5012, 0.3352, 0.0135], ["N", 0.6683, 0.6708, 0.0134], ["N", 0.8367, 0.0027, 0.013], ["N", 0.6697, 0.1685, 0.0132], ["N", 0.8355, 0.5036, 0.0144], ["N", 0.0035, 0.8402, 0.0136], ["N", 0.0017, 0.3351, 0.014], ["Ga", 0.1673, 0.6675, 0.0553], ["Ga", 0.3337, 0.0006, 0.0554], ["Ga", 0.1667, 0.1669, 0.0546], ["Ga", 0.333, 0.4998, 0.055], ["Ga", 0.5008, 0.8341, 0.0555], ["Ga", 0.4997, 0.3332, 0.0554], ["Ga", 0.6666, 0.6676, 0.0553], ["Ga", 0.8342, 0.0004, 0.0548], ["Ga", 0.6675, 0.1665, 0.0552], ["Ga", 0.8339, 0.5004, 0.0559], ["Ga", 0.0011, 0.8352, 0.0555], ["Ga", 0.0003, 0.333, 0.0553], ["N", 0.0, 0.5, 0.0691], ["N", 0.1667, 0.8333, 0.0691], ["N", 0.0, 0.0, 0.0691], ["N", 0.1667, 0.3333, 0.0691], ["N", 0.3333, 0.6667, 0.0691], ["N", 0.3333, 0.1667, 0.0691], ["N", 0.5, 0.5, 0.0691], ["N", 0.6667, 0.8333, 0.0691], ["N", 0.5, 0.0, 0.0691], ["N", 0.6667, 0.3333, 0.0691], ["N", 0.8333, 0.6667, 0.0691], ["N", 0.8333, 0.1667, 0.0691], ["Ga", 0.0, 0.5, 0.1109], ["Ga", 0.1667, 0.8333, 0.1109], ["Ga", 0.0, 0.0, 0.1109], ["Ga", 0.1667, 0.3333, 0.1109], ["Ga", 0.3333, 0.6667, 0.1109], ["Ga", 0.3333, 0.1667, 0.1109], ["Ga", 0.5, 0.5, 0.1109], ["Ga", 0.6667, 0.8333, 0.1109], ["Ga", 0.5, 0.0, 0.1109], ["Ga", 0.6667, 0.3333, 0.1109], ["Ga", 0.8333, 0.6667, 0.1109], ["Ga", 0.8333, 0.1667, 0.1109], ["N", 0.1667, 0.6667, 0.1245], ["N", 0.3333, 1.0, 0.1245], ["N", 0.1667, 0.1667, 0.1245], ["N", 0.3333, 0.5, 0.1245], ["N", 0.5, 0.8333, 0.1245], ["N", 0.5, 0.3333, 0.1245], ["N", 0.6667, 0.6667, 0.1245], ["N", 0.8333, 1.0, 0.1245], ["N", 0.6667, 0.1667, 0.1245], ["N", 0.8333, 0.5, 0.1245], ["N", 0.0, 0.8333, 0.1245], ["N", 1.0, 0.3333, 0.1245], ["Ga", 0.1667, 0.6667, 0.1663], ["Ga", 0.3333, 1.0, 0.1663], ["Ga", 0.1667, 0.1667, 0.1663], ["Ga", 0.3333, 0.5, 0.1663], ["Ga", 0.5, 0.8333, 0.1663], ["Ga", 0.5, 0.3333, 0.1663], ["Ga", 0.6667, 0.6667, 0.1663], ["Ga", 0.8333, 1.0, 0.1663], ["Ga", 0.6667, 0.1667, 0.1663], ["Ga", 0.8333, 0.5, 0.1663], ["Ga", 0.0, 0.8333, 0.1663], ["Ga", 1.0, 0.3333, 0.1663], ["N", 0.0, 0.5, 0.1799], ["N", 0.1667, 0.8333, 0.1799], ["N", 0.0, 0.0, 0.1799], ["N", 0.1667, 0.3333, 0.1799], ["N", 0.3333, 0.6667, 0.1799], ["N", 0.3333, 0.1667, 0.1799], ["N", 0.5, 0.5, 0.1799], ["N", 0.6667, 0.8333, 0.1799], ["N", 0.5, 0.0, 0.1799], ["N", 0.6667, 0.3333, 0.1799], ["N", 0.8333, 0.6667, 0.1799], ["N", 0.8333, 0.1667, 0.1799], ["Ga", 0.0, 0.5, 0.2217], ["Ga", 0.1667, 0.8333, 0.2217], ["Ga", 0.0, 0.0, 0.2217], ["Ga", 0.1667, 0.3333, 0.2217], ["Ga", 0.3333, 0.6667, 0.2217], ["Ga", 0.3333, 0.1667, 0.2217], ["Ga", 0.5, 0.5, 0.2217], ["Ga", 0.6667, 0.8333, 0.2217], ["Ga", 0.5, 0.0, 0.2217], ["Ga", 0.6667, 0.3333, 0.2217], ["Ga", 0.8333, 0.6667, 0.2217], ["Ga", 0.8333, 0.1667, 0.2217], ["N", 0.1667, 0.6667, 0.2354], ["N", 0.3333, 1.0, 0.2354], ["N", 0.1667, 0.1667, 0.2354], ["N", 0.3333, 0.5, 0.2354], ["N", 0.5, 0.8333, 0.2354], ["N", 0.5, 0.3333, 0.2354], ["N", 0.6667, 0.6667, 0.2354], ["N", 0.8333, 1.0, 0.2354], ["N", 0.6667, 0.1667, 0.2354], ["N", 0.8333, 0.5, 0.2354], ["N", 0.0, 0.8333, 0.2354], ["N", 1.0, 0.3333, 0.2354], ["H", 0.3333, 1.0, 0.2571], ["H", 0.1667, 0.1667, 0.2571], ["H", 0.3333, 0.5, 0.2571], ["H", 0.5, 0.8333, 0.2571], ["H", 0.6667, 0.6667, 0.2571], ["H", 0.6667, 0.1667, 0.2571], ["H", 0.8333, 0.5, 0.2571], ["H", 0.0, 0.8333, 0.2571], ["H", 1.0, 0.3333, 0.2571], ["Sc", 0.1446, 0.8233, 0.7174], ["Sc", 0.5123, 0.8241, 0.8373], ["Nb", 0.6924, 0.715, 0.8828], ["O", 0.1572, 0.327, 0.9591], ["O", 0.0416, 0.6941, 0.9108], ["Nb", 0.4983, 0.3177, 0.6658], ["Sc", 0.0233, 0.7769, 0.8399], ["O", 0.6107, 0.8923, 0.7961], ["Nb", 0.6935, 0.0064, 0.6568], ["O", 0.8435, 0.6744, 0.9614], ["O", 0.6474, 0.4887, 0.6823], ["O", 0.063, 0.6645, 0.7474], ["O", 0.007, 0.8804, 0.7396], ["O", 0.1691, 0.5209, 0.788], ["Sc", 0.6709, 0.1346, 0.8825], ["O", 0.8523, 0.1736, 0.9598], ["O", 0.1472, 0.7998, 0.6372], ["O", 0.1114, 0.9573, 0.6887], ["O", 0.5386, 0.6082, 0.7678], ["O", 0.5945, 0.4114, 0.804], ["O", 0.3381, 0.8494, 0.9179], ["Sc", 0.4662, 0.1317, 0.7337], ["O", 0.1188, 0.8714, 0.8042], ["O", 0.8594, 0.3431, 0.9042], ["O", 0.6475, 0.1405, 0.7414], ["O", 0.5236, 0.003, 0.8522], ["O", 0.4945, 0.5059, 0.6393], ["O", 0.2667, 0.2974, 0.8966], ["O", 0.8777, 0.6233, 0.8113], ["O", 0.3346, 0.9295, 0.7376], ["O", 0.0745, 0.0938, 0.8582], ["Sc", 0.8211, 0.4815, 0.6647], ["Sc", 0.9966, 0.8261, 0.6576], ["O", 0.5997, 0.9936, 0.6925], ["Sc", 0.2613, 0.1283, 0.8734], ["O", 0.9449, 0.3081, 0.7377], ["Sc", 0.8235, 0.0059, 0.9351], ["Sc", 0.2734, 0.3061, 0.7272], ["O", 0.4902, 0.6716, 0.6843], ["Sc", 0.3553, 0.9896, 0.8284], ["O", 0.7438, 0.395, 0.8553], ["Sc", 0.9864, 0.3441, 0.936], ["O", 0.5425, 0.995, 0.6369], ["O", 0.1774, 0.3211, 0.64], ["O", 0.4897, 0.7976, 0.7466], ["Nb", 0.349, 0.5148, 0.782], ["O", 0.6443, 0.3355, 0.6388], ["Nb", 0.7936, 0.1899, 0.7151], ["O", 0.3995, 0.6074, 0.8173], ["O", 0.6808, 0.8342, 0.8584], ["O", 0.2114, 0.9123, 0.8619], ["Nb", 0.6659, 0.8076, 0.7685], ["O", 0.6832, 0.8435, 0.6388], ["O", 0.9963, 0.6575, 0.6834], ["Nb", 0.0262, 0.22, 0.8714], ["Nb", 0.6849, 0.5122, 0.946], ["Nb", 0.7087, 0.5125, 0.8338], ["O", 0.1893, 0.0173, 0.9146], ["Sc", 0.2045, 0.5834, 0.8304], ["O", 0.352, 0.6969, 0.9615], ["Sc", 0.6541, 0.6672, 0.6654], ["O", 0.3331, 0.1621, 0.959], ["O", 0.997, 0.1778, 0.9122], ["O", 0.6821, 0.3588, 0.9617], ["O", 0.4779, 0.1903, 0.6921], ["O", 0.341, 0.6884, 0.8648], ["Nb", 0.1493, 0.642, 0.6631], ["Sc", 0.8874, 0.5175, 0.8867], ["Sc", 0.3231, 0.4989, 0.6628], ["O", 0.3409, 0.8087, 0.8118], ["O", 0.3604, 0.1726, 0.8361], ["Sc", 0.1809, 0.1924, 0.9353], ["O", 0.9819, 0.5037, 0.6385], ["Sc", 0.4151, 0.2476, 0.7951], ["O", 0.0138, 0.5033, 0.962], ["O", 0.8491, 0.1639, 0.8605], ["O", 0.2708, 0.7848, 0.6899], ["Sc", 0.1735, 0.6689, 0.9431], ["O", 0.4807, 0.1388, 0.9048], ["O", 0.8351, 0.8215, 0.6862], ["O", 0.2902, 0.3344, 0.79], ["O", 0.4851, 0.0124, 0.9608], ["O", 0.4415, 0.0797, 0.7882], ["O", 0.5209, 0.6646, 0.9056], ["O", 0.0255, 0.0046, 0.6376], ["O", 0.2669, 0.4762, 0.7414], ["Sc", 0.0071, 0.8413, 0.9325], ["O", 0.5853, 0.5499, 0.857], ["Sc", 0.435, 0.9032, 0.7746], ["O", 0.8171, 0.6567, 0.6391], ["Sc", 0.0943, 0.4993, 0.7478], ["O", 0.2892, 0.6376, 0.6368], ["O", 0.152, 0.4043, 0.8569], ["Sc", 0.452, 0.8077, 0.7061], ["O", 0.8353, 0.837, 0.911], ["O", 0.7877, 0.935, 0.7383], ["O", 0.5268, 0.5076, 0.9604], ["O", 0.8256, 0.1593, 0.6367], ["O", 0.3411, 0.1896, 0.6399], ["Nb", 0.3687, 0.0334, 0.9339], ["Sc", 0.316, 0.5117, 0.8896], ["O", 0.7919, 0.3177, 0.6907], ["Sc", 0.2164, 0.7546, 0.8832], ["O", 0.1803, 0.5353, 0.9126], ["Sc", 0.1627, 0.1591, 0.6641], ["O", 0.8106, 0.7926, 0.7828], ["O", 0.8545, 0.0845, 0.69], ["O", 0.0025, 0.0037, 0.9574], ["O", 0.3886, 0.2467, 0.7483], ["O", 0.0964, 0.1555, 0.7102], ["O", 0.6619, 0.9942, 0.9107], ["O", 0.1649, 0.5091, 0.6845], ["O", 0.342, 0.3412, 0.6856], ["O", 0.1643, 0.843, 0.9603], ["Nb", 0.9404, 0.9638, 0.7134], ["O", 0.7146, 0.5274, 0.9076], ["Sc", 0.5079, 0.8172, 0.9326], ["Sc", 0.977, 0.7559, 0.7767], ["O", 0.666, 0.8585, 0.96], ["O", 0.846, 0.6869, 0.8638], ["O", 0.0661, 0.6241, 0.8541]]}, "structure_after_r2scan": {"lattice_angstrom": [[9.567, 5.524, 0.0], [-9.567, 5.524, 0.0], [0.0, 0.0, 46.857]], "sites_fractional": [["Ga", 0.9966, 0.4983, 0.599], ["Ga", 0.1647, 0.8289, 0.5985], ["Ga", 0.0008, 0.0002, 0.5985], ["Ga", 0.1656, 0.3301, 0.6006], ["Ga", 0.328, 0.663, 0.5977], ["Ga", 0.3318, 0.167, 0.5999], ["Ga", 0.4972, 0.4985, 0.5995], ["Ga", 0.6671, 0.8322, 0.5981], ["Ga", 0.5019, 0.9985, 0.599], ["Ga", 0.6624, 0.3312, 0.5991], ["Ga", 0.8294, 0.6624, 0.5993], ["Ga", 0.8333, 0.1678, 0.5977], ["N", 0.1628, 0.6631, 0.5841], ["N", 0.3337, 0.9995, 0.5867], ["N", 0.167, 0.1661, 0.585], ["N", 0.3311, 0.4971, 0.5854], ["N", 0.498, 0.8295, 0.5853], ["N", 0.4974, 0.3326, 0.5854], ["N", 0.6643, 0.6647, 0.5854], ["N", 0.8334, 0.9996, 0.5849], ["N", 0.6655, 0.1674, 0.5849], ["N", 0.8294, 0.4968, 0.5853], ["N", 0.9969, 0.8303, 0.5854], ["N", 0.0014, 0.3337, 0.5858], ["Ga", 0.1659, 0.6661, 0.5431], ["Ga", 0.3335, 0.0003, 0.5441], ["Ga", 0.1671, 0.1671, 0.5437], ["Ga", 0.3329, 0.4991, 0.5438], ["Ga", 0.4997, 0.8327, 0.5435], ["Ga", 0.4996, 0.3333, 0.5438], ["Ga", 0.6663, 0.6661, 0.5436], ["Ga", 0.8338, 1.0, 0.5433], ["Ga", 0.6665, 0.1672, 0.5434], ["Ga", 0.8329, 0.4997, 0.5437], ["Ga", 0.9993, 0.8328, 0.5437], ["Ga", 0.0011, 0.3339, 0.5438], ["N", 0.0, 0.5, 0.5297], ["N", 0.1667, 0.8333, 0.5297], ["N", 0.0, 0.0, 0.5297], ["N", 0.1667, 0.3333, 0.5297], ["N", 0.3333, 0.6667, 0.5297], ["N", 0.3333, 0.1667, 0.5297], ["N", 0.5, 0.5, 0.5297], ["N", 0.6667, 0.8333, 0.5297], ["N", 0.5, 0.0, 0.5297], ["N", 0.6667, 0.3333, 0.5297], ["N", 0.8333, 0.6667, 0.5297], ["N", 0.8333, 0.1667, 0.5297], ["Ga", 0.0, 0.5, 0.4879], ["Ga", 0.1667, 0.8333, 0.4879], ["Ga", 0.0, 0.0, 0.4879], ["Ga", 0.1667, 0.3333, 0.4879], ["Ga", 0.3333, 0.6667, 0.4879], ["Ga", 0.3333, 0.1667, 0.4879], ["Ga", 0.5, 0.5, 0.4879], ["Ga", 0.6667, 0.8333, 0.4879], ["Ga", 0.5, 0.0, 0.4879], ["Ga", 0.6667, 0.3333, 0.4879], ["Ga", 0.8333, 0.6667, 0.4879], ["Ga", 0.8333, 0.1667, 0.4879], ["N", 0.1667, 0.6667, 0.4743], ["N", 0.3333, 1.0, 0.4743], ["N", 0.1667, 0.1667, 0.4743], ["N", 0.3333, 0.5, 0.4743], ["N", 0.5, 0.8333, 0.4743], ["N", 0.5, 0.3333, 0.4743], ["N", 0.6667, 0.6667, 0.4743], ["N", 0.8333, 1.0, 0.4743], ["N", 0.6667, 0.1667, 0.4743], ["N", 0.8333, 0.5, 0.4743], ["N", 0.0, 0.8333, 0.4743], ["N", 1.0, 0.3333, 0.4743], ["Ga", 0.1667, 0.6667, 0.4325], ["Ga", 0.3333, 1.0, 0.4325], ["Ga", 0.1667, 0.1667, 0.4325], ["Ga", 0.3333, 0.5, 0.4325], ["Ga", 0.5, 0.8333, 0.4325], ["Ga", 0.5, 0.3333, 0.4325], ["Ga", 0.6667, 0.6667, 0.4325], ["Ga", 0.8333, 1.0, 0.4325], ["Ga", 0.6667, 0.1667, 0.4325], ["Ga", 0.8333, 0.5, 0.4325], ["Ga", 0.0, 0.8333, 0.4325], ["Ga", 1.0, 0.3333, 0.4325], ["N", 0.0, 0.5, 0.4188], ["N", 0.1667, 0.8333, 0.4188], ["N", 0.0, 0.0, 0.4188], ["N", 0.1667, 0.3333, 0.4188], ["N", 0.3333, 0.6667, 0.4188], ["N", 0.3333, 0.1667, 0.4188], ["N", 0.5, 0.5, 0.4188], ["N", 0.6667, 0.8333, 0.4188], ["N", 0.5, 0.0, 0.4188], ["N", 0.6667, 0.3333, 0.4188], ["N", 0.8333, 0.6667, 0.4188], ["N", 0.8333, 0.1667, 0.4188], ["Ga", 0.0, 0.5, 0.3771], ["Ga", 0.1667, 0.8333, 0.3771], ["Ga", 0.0, 0.0, 0.3771], ["Ga", 0.1667, 0.3333, 0.3771], ["Ga", 0.3333, 0.6667, 0.3771], ["Ga", 0.3333, 0.1667, 0.3771], ["Ga", 0.5, 0.5, 0.3771], ["Ga", 0.6667, 0.8333, 0.3771], ["Ga", 0.5, 0.0, 0.3771], ["Ga", 0.6667, 0.3333, 0.3771], ["Ga", 0.8333, 0.6667, 0.3771], ["Ga", 0.8333, 0.1667, 0.3771], ["N", 0.1667, 0.6667, 0.3634], ["N", 0.3333, 1.0, 0.3634], ["N", 0.1667, 0.1667, 0.3634], ["N", 0.3333, 0.5, 0.3634], ["N", 0.5, 0.8333, 0.3634], ["N", 0.5, 0.3333, 0.3634], ["N", 0.6667, 0.6667, 0.3634], ["N", 0.8333, 1.0, 0.3634], ["N", 0.6667, 0.1667, 0.3634], ["N", 0.8333, 0.5, 0.3634], ["N", 0.0, 0.8333, 0.3634], ["N", 1.0, 0.3333, 0.3634], ["H", 0.3333, 1.0, 0.3417], ["H", 0.1667, 0.1667, 0.3417], ["H", 0.3333, 0.5, 0.3417], ["H", 0.5, 0.8333, 0.3417], ["H", 0.6667, 0.6667, 0.3417], ["H", 0.6667, 0.1667, 0.3417], ["H", 0.8333, 0.5, 0.3417], ["H", 0.0, 0.8333, 0.3417], ["H", 1.0, 0.3333, 0.3417], ["Ga", 0.0009, 0.5001, 0.0013], ["Ga", 0.1686, 0.8375, 0.9999], ["Ga", 0.0012, 0.0027, 0.9978], ["Ga", 0.1661, 0.3344, 0.9983], ["Ga", 0.3377, 0.6708, 0.0004], ["Ga", 0.3345, 0.1673, 0.9991], ["Ga", 0.5004, 0.5013, 0.0003], ["Ga", 0.6671, 0.8363, 0.9993], ["Ga", 0.5, 0.0013, 0.0003], ["Ga", 0.6686, 0.3336, 0.0012], ["Ga", 0.8377, 0.6713, 0.002], ["Ga", 0.8359, 0.1677, 0.9988], ["N", 0.1687, 0.6702, 0.0136], ["N", 0.3342, 0.0024, 0.0139], ["N", 0.1679, 0.1677, 0.0125], ["N", 0.3339, 0.5007, 0.0129], ["N", 0.503, 0.8373, 0.0141], ["N", 0.5001, 0.3335, 0.0134], ["N", 0.6679, 0.6695, 0.0134], ["N", 0.8357, 0.001, 0.013], ["N", 0.6688, 0.1674, 0.0132], ["N", 0.8348, 0.5023, 0.0144], ["N", 0.0027, 0.8384, 0.0135], ["N", 0.001, 0.3333, 0.0139], ["Ga", 0.1671, 0.6675, 0.0552], ["Ga", 0.3334, 0.0005, 0.0553], ["Ga", 0.1665, 0.1666, 0.0545], ["Ga", 0.3328, 0.4996, 0.055], ["Ga", 0.5007, 0.8341, 0.0554], ["Ga", 0.4994, 0.3329, 0.0552], ["Ga", 0.6666, 0.6675, 0.0553], ["Ga", 0.834, 0.0002, 0.0547], ["Ga", 0.6673, 0.1664, 0.0551], ["Ga", 0.8338, 0.5003, 0.0558], ["Ga", 0.0009, 0.835, 0.0553], ["Ga", 0.0002, 0.3328, 0.0552], ["N", 0.0, 0.5, 0.0691], ["N", 0.1667, 0.8333, 0.0691], ["N", 0.0, 0.0, 0.0691], ["N", 0.1667, 0.3333, 0.0691], ["N", 0.3333, 0.6667, 0.0691], ["N", 0.3333, 0.1667, 0.0691], ["N", 0.5, 0.5, 0.0691], ["N", 0.6667, 0.8333, 0.0691], ["N", 0.5, 0.0, 0.0691], ["N", 0.6667, 0.3333, 0.0691], ["N", 0.8333, 0.6667, 0.0691], ["N", 0.8333, 0.1667, 0.0691], ["Ga", 0.0, 0.5, 0.1109], ["Ga", 0.1667, 0.8333, 0.1109], ["Ga", 0.0, 0.0, 0.1109], ["Ga", 0.1667, 0.3333, 0.1109], ["Ga", 0.3333, 0.6667, 0.1109], ["Ga", 0.3333, 0.1667, 0.1109], ["Ga", 0.5, 0.5, 0.1109], ["Ga", 0.6667, 0.8333, 0.1109], ["Ga", 0.5, 0.0, 0.1109], ["Ga", 0.6667, 0.3333, 0.1109], ["Ga", 0.8333, 0.6667, 0.1109], ["Ga", 0.8333, 0.1667, 0.1109], ["N", 0.1667, 0.6667, 0.1245], ["N", 0.3333, 1.0, 0.1245], ["N", 0.1667, 0.1667, 0.1245], ["N", 0.3333, 0.5, 0.1245], ["N", 0.5, 0.8333, 0.1245], ["N", 0.5, 0.3333, 0.1245], ["N", 0.6667, 0.6667, 0.1245], ["N", 0.8333, 1.0, 0.1245], ["N", 0.6667, 0.1667, 0.1245], ["N", 0.8333, 0.5, 0.1245], ["N", 0.0, 0.8333, 0.1245], ["N", 1.0, 0.3333, 0.1245], ["Ga", 0.1667, 0.6667, 0.1663], ["Ga", 0.3333, 1.0, 0.1663], ["Ga", 0.1667, 0.1667, 0.1663], ["Ga", 0.3333, 0.5, 0.1663], ["Ga", 0.5, 0.8333, 0.1663], ["Ga", 0.5, 0.3333, 0.1663], ["Ga", 0.6667, 0.6667, 0.1663], ["Ga", 0.8333, 1.0, 0.1663], ["Ga", 0.6667, 0.1667, 0.1663], ["Ga", 0.8333, 0.5, 0.1663], ["Ga", 0.0, 0.8333, 0.1663], ["Ga", 1.0, 0.3333, 0.1663], ["N", 0.0, 0.5, 0.1799], ["N", 0.1667, 0.8333, 0.1799], ["N", 0.0, 0.0, 0.1799], ["N", 0.1667, 0.3333, 0.1799], ["N", 0.3333, 0.6667, 0.1799], ["N", 0.3333, 0.1667, 0.1799], ["N", 0.5, 0.5, 0.1799], ["N", 0.6667, 0.8333, 0.1799], ["N", 0.5, 0.0, 0.1799], ["N", 0.6667, 0.3333, 0.1799], ["N", 0.8333, 0.6667, 0.1799], ["N", 0.8333, 0.1667, 0.1799], ["Ga", 0.0, 0.5, 0.2217], ["Ga", 0.1667, 0.8333, 0.2217], ["Ga", 0.0, 0.0, 0.2217], ["Ga", 0.1667, 0.3333, 0.2217], ["Ga", 0.3333, 0.6667, 0.2217], ["Ga", 0.3333, 0.1667, 0.2217], ["Ga", 0.5, 0.5, 0.2217], ["Ga", 0.6667, 0.8333, 0.2217], ["Ga", 0.5, 0.0, 0.2217], ["Ga", 0.6667, 0.3333, 0.2217], ["Ga", 0.8333, 0.6667, 0.2217], ["Ga", 0.8333, 0.1667, 0.2217], ["N", 0.1667, 0.6667, 0.2354], ["N", 0.3333, 1.0, 0.2354], ["N", 0.1667, 0.1667, 0.2354], ["N", 0.3333, 0.5, 0.2354], ["N", 0.5, 0.8333, 0.2354], ["N", 0.5, 0.3333, 0.2354], ["N", 0.6667, 0.6667, 0.2354], ["N", 0.8333, 1.0, 0.2354], ["N", 0.6667, 0.1667, 0.2354], ["N", 0.8333, 0.5, 0.2354], ["N", 0.0, 0.8333, 0.2354], ["N", 1.0, 0.3333, 0.2354], ["H", 0.3333, 1.0, 0.2571], ["H", 0.1667, 0.1667, 0.2571], ["H", 0.3333, 0.5, 0.2571], ["H", 0.5, 0.8333, 0.2571], ["H", 0.6667, 0.6667, 0.2571], ["H", 0.6667, 0.1667, 0.2571], ["H", 0.8333, 0.5, 0.2571], ["H", 0.0, 0.8333, 0.2571], ["H", 1.0, 0.3333, 0.2571], ["Sc", 0.1451, 0.8196, 0.7168], ["Sc", 0.5015, 0.8116, 0.8365], ["Nb", 0.6873, 0.7066, 0.8823], ["O", 0.1555, 0.3197, 0.9593], ["O", 0.0408, 0.6903, 0.9105], ["Nb", 0.4978, 0.3181, 0.6659], ["Sc", 0.0172, 0.7714, 0.8395], ["O", 0.6142, 0.8867, 0.7965], ["Nb", 0.6943, 0.005, 0.6568], ["O", 0.8423, 0.6704, 0.9613], ["O", 0.6483, 0.4881, 0.6825], ["O", 0.0641, 0.6613, 0.7471], ["O", 0.0116, 0.878, 0.7396], ["O", 0.162, 0.5127, 0.7883], ["Sc", 0.6497, 0.1098, 0.8817], ["O", 0.8493, 0.168, 0.9599], ["O", 0.145, 0.797, 0.6369], ["O", 0.1125, 0.9562, 0.6885], ["O", 0.5355, 0.6043, 0.7691], ["O", 0.5921, 0.403, 0.8035], ["O", 0.3352, 0.8415, 0.9178], ["Sc", 0.4661, 0.1273, 0.7334], ["O", 0.1222, 0.868, 0.8044], ["O", 0.8682, 0.3468, 0.9043], ["O", 0.6455, 0.1319, 0.7417], ["O", 0.5069, 0.9857, 0.8525], ["O", 0.4953, 0.5048, 0.6394], ["O", 0.2623, 0.29, 0.8963], ["O", 0.8774, 0.6203, 0.8108], ["O", 0.3415, 0.9217, 0.736], ["O", 0.0652, 0.085, 0.8585], ["Sc", 0.8205, 0.4788, 0.6653], ["Sc", 0.996, 0.8241, 0.6576], ["O", 0.6019, 0.9938, 0.6923], ["Sc", 0.2541, 0.1203, 0.8725], ["O", 0.9444, 0.3001, 0.7382], ["Sc", 0.8185, 0.9995, 0.9351], ["Sc", 0.2739, 0.3054, 0.7276], ["O", 0.491, 0.6735, 0.6838], ["Sc", 0.3367, 0.9755, 0.8256], ["O", 0.7418, 0.3927, 0.8546], ["Sc", 0.9859, 0.3399, 0.9361], ["O", 0.5425, 0.9921, 0.6369], ["O", 0.1788, 0.3206, 0.6397], ["O", 0.5005, 0.7981, 0.7458], ["Nb", 0.3449, 0.5107, 0.7821], ["O", 0.6459, 0.3364, 0.6389], ["Nb", 0.7934, 0.1853, 0.7152], ["O", 0.3892, 0.5955, 0.8183], ["O", 0.6716, 0.8251, 0.8586], ["O", 0.2042, 0.9064, 0.8613], ["Nb", 0.6681, 0.8036, 0.7684], ["O", 0.6859, 0.8429, 0.6386], ["O", 0.9963, 0.656, 0.6834], ["Nb", 0.0134, 0.2089, 0.8716], ["Nb", 0.6831, 0.5101, 0.9457], ["Nb", 0.7062, 0.5079, 0.8328], ["O", 0.1853, 0.0107, 0.9143], ["Sc", 0.1925, 0.5675, 0.831], ["O", 0.3482, 0.6927, 0.9617], ["Sc", 0.6553, 0.6674, 0.6656], ["O", 0.3281, 0.1557, 0.9589], ["O", 0.9921, 0.1703, 0.9124], ["O", 0.6816, 0.3581, 0.9617], ["O", 0.4798, 0.1909, 0.6919], ["O", 0.3316, 0.6778, 0.8645], ["Nb", 0.1489, 0.64, 0.6625], ["Sc", 0.8854, 0.5129, 0.8862], ["Sc", 0.3246, 0.4995, 0.6628], ["O", 0.3437, 0.8056, 0.8094], ["O", 0.3496, 0.1621, 0.8347], ["Sc", 0.1767, 0.1852, 0.935], ["O", 0.98, 0.5013, 0.6384], ["Sc", 0.4107, 0.2416, 0.7941], ["O", 0.0135, 0.4993, 0.9623], ["O", 0.8355, 0.1502, 0.861], ["O", 0.2704, 0.7845, 0.6884], ["Sc", 0.1704, 0.6633, 0.9426], ["O", 0.4759, 0.1276, 0.9047], ["O", 0.8361, 0.8183, 0.6867], ["O", 0.2856, 0.329, 0.7884], ["O", 0.4807, 0.0094, 0.9611], ["O", 0.4363, 0.0743, 0.7867], ["O", 0.515, 0.6537, 0.9054], ["O", 0.0267, 0.0032, 0.6374], ["O", 0.2667, 0.4776, 0.7414], ["Sc", 0.0032, 0.8356, 0.932], ["O", 0.5826, 0.5441, 0.856], ["Sc", 0.4473, 0.9062, 0.7736], ["O", 0.817, 0.6561, 0.6391], ["Sc", 0.0911, 0.4932, 0.7481], ["O", 0.2901, 0.6363, 0.6365], ["O", 0.1399, 0.3932, 0.857], ["Sc", 0.45, 0.8089, 0.7061], ["O", 0.8299, 0.8298, 0.911], ["O", 0.7953, 0.936, 0.739], ["O", 0.5269, 0.5073, 0.9607], ["O", 0.8262, 0.159, 0.6369], ["O", 0.3414, 0.1889, 0.6398], ["Nb", 0.3632, 0.0247, 0.9341], ["Sc", 0.3093, 0.5018, 0.8894], ["O", 0.7915, 0.3155, 0.6916], ["Sc", 0.2153, 0.7537, 0.8825], ["O", 0.179, 0.5261, 0.9135], ["Sc", 0.1624, 0.1583, 0.6637], ["O", 0.8117, 0.7847, 0.7819], ["O", 0.8557, 0.0823, 0.6898], ["O", 0.9987, 0.9976, 0.9573], ["O", 0.3876, 0.2416, 0.7477], ["O", 0.0979, 0.1536, 0.711], ["O", 0.6537, 0.9813, 0.9109], ["O", 0.166, 0.5084, 0.6841], ["O", 0.3413, 0.3403, 0.6857], ["O", 0.1637, 0.84, 0.96], ["Nb", 0.9433, 0.9623, 0.7136], ["O", 0.7114, 0.5239, 0.9072], ["Sc", 0.503, 0.8039, 0.9323], ["Sc", 0.9806, 0.7518, 0.7761], ["O", 0.662, 0.8518, 0.9601], ["O", 0.8422, 0.6829, 0.8634], ["O", 0.0614, 0.6196, 0.8541]]}, "definitions": "The barrier for holes is the channel's valence edge less the insulator's, and that for electrons is the insulator's conduction edge less the channel's. By our own rule, the glass's valence edge passes over one filled level for every 20 anions, which in oxides usually puts it 0.2 to 0.7 eV under the highest, and with nitrogen can put it further. Its conduction edge passes over up to as many empty levels that are spread over fewer than ten atoms.", "run_times": ["r²SCAN and HSE06 on the channel's crystal (4 atoms): 11 s on 16 vCPUs (Intel Xeon).", "melt, quench and vibrations of the glass with PET-MAD, 6 runs (101 atoms): 1,791 to 2,035 s each on 4 vCPUs (AMD EPYC).", "r²SCAN relaxation of the glass in the DFT code, 6 runs (101 atoms): 154 to 974 s each on 16 vCPUs (AMD EPYC, Intel Xeon).", "levels of the glass in the DFT code, once with HSE06 and twice with dielectric-dependent PBE0, 6 runs (101 atoms): 238 to 1,320 s each on 16 vCPUs (AMD EPYC, Intel Xeon).", "melt and quench of the insulator on the channel with PET-MAD, 10 runs (289 atoms): 1,295 to 3,880 s each on 16 vCPUs (AMD EPYC).", "r²SCAN relaxation of the stack in the DFT code, 10 runs (379 atoms): 426 to 874 s each on 16 vCPUs (AMD EPYC, Intel Xeon)."]}